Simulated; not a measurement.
{"formula": "PbClF", "space_group": "Pnma", "property": "effective masses", "method": {"name": "r²SCAN without spin–orbit coupling or phonons, as the bare bands' conductivity masses, averaged over each edge's carriers at 300 K", "program": "The DFT code and BoltzTraP2 26.3.1", "known_error": "Without spin–orbit coupling, masses in compounds of Tl, Pb, Bi, Po or At can be far off, and in our tests on two lead chalcogenides were about four times the measured ones or more."}, "notes": ["A carrier's mass is the harmonic mean over directions.", "The distance to the next band is the least at one k-point, among the states within 0.1 eV of the edge.", "Spin–orbit coupling on its heavy atoms can change the masses markedly.", "Coordinates of k are in the reciprocal axes of the conventional cell.", "The remaining notes are on the crystal's structure and ground state.", "Without spin–orbit coupling, the gap in r²SCAN of a halide of Tl or Pb is typically about 10% too narrow.", "With spin–orbit coupling a gap in r²SCAN is usually too narrow, so it needn't be nearer the real one than the gap without."], "caution": "The crystal's structure or ground state is in some doubt; see the notes after the results.", "structure": {"cell": {"a": 7.162, "b": 4.095, "c": 8.575}, "sites": [["Pb", "4c", 0.2069, 0.25, 0.099], ["Cl", "4c", 0.4637, 0.25, 0.8239], ["F", "4c", 0.3761, 0.25, 0.4538]], "relaxed_in": "r²SCAN", "starting_structure": "a calculated one from the Alexandria database"}, "values": {"electron_mass_mₑ": 0.7, "electron_masses_by_direction_mₑ": {"along b": 0.52, "along a": 0.57, "along c": 1.6}, "electron_density_of_states_mass_mₑ": 1.4, "effective_density_of_conduction_states_at_300_K_per_cm3": 4.4e+19, "conduction_bottom_at": "zone-boundary point k = (0.5, 0, 0.5)", "distance_to_the_next_conduction_band_eV": 0.0, "hole_mass_mₑ": 1.3, "hole_masses_by_direction_mₑ": {"along a": 0.83, "along b": 1.5, "along c": 2.1}, "hole_density_of_states_mass_mₑ": 2.0, "effective_density_of_valence_states_at_300_K_per_cm3": 7.3e+19, "valence_top_at": "near k = (0, 0.44, 0)", "distance_to_the_next_valence_band_eV": 0.0}, "ground_state": {"method": "r²SCAN", "program": "dft", "energy_above_hull_meV_per_atom": 15, "magnetic_order": "none"}, "notes_on_the_results": {"notes": ["Two bands meet at the conduction bottom, to within 5 meV.", "The remaining notes are on the crystal's structure and ground state.", "The crystal lies 15 meV per atom above another structure of this formula, a measured one (COD 1536802) in space group P4/nmm."]}, "run_times": {"this_property": ["r²SCAN single point with band energies, 2 runs (12 atoms, 40 k-points): 15 s (bands at 2 k-points) and 41 s (bands at 50 k-points) on 4 vCPUs (Intel Xeon).", "r²SCAN single point with band energies, 5 runs (12 atoms, 40 k-points): from 11 s (bands at 249 k-points) to 27 s (bands at 320 k-points) on 16 vCPUs (Intel Xeon), summing to 81 s.", "BoltzTraP2, band interpolation and Boltzmann transport (12 atoms, 5 bands, 730 irreducible k-points): 23 s on 4 vCPUs (Intel Xeon).", "Together these used 27 vCPU-minutes."]}}